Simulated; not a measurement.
{"property": "energy of a planar fault", "host": "Cu", "host_structure": "fcc", "fault": "inclusion of four hexagonally stacked layers on (1 1 1)", "series": ["The inclusion of four hexagonally stacked layers on (1 1 1) in fcc crystals", "Planar faults in fcc Cu"], "definition": "The energy is the excess over the perfect crystal, for each unit of the fault's area. The energy is the whole inclusion's, with both its faces.", "method": "r²SCAN, with plane waves and PAW, in a periodic cell of 13 atoms with no vacuum, and one fault in its 27 Å. The stacking defines the structure, so none was searched for. The atoms and the cell relaxed along the normal, keeping the threefold symmetry. The plane waves faded out smoothly about a cutoff of 450 eV, with Gaussian smearing of 0.2 eV, and energies are taken to zero width. It was relaxed on 24×24×3 k-points, and its energy is on 44×44×4. The DFT code's search for lower electronic states ran on each final structure, and included magnetic ones. PBEsol, RPBE and LDA repeated it as single points on r²SCAN's structures, at 360, 360 and 360 eV. The structures were scaled by 0.997 for PBEsol, 1.027 for RPBE and 0.984 for LDA, which brings the pure host to that functional's own volume. There is no spin–orbit coupling, and no vibration or temperature. Neighbours are listed out to 3.08 Å, or to 1.22 times the nearest one's distance if that is more.", "known_errors": "Against measured intrinsic faults in eight fcc metals, three of them from compilations, the median error was 7% (11 mJ/m²) in r²SCAN, 9% in PBEsol and 21% in RPBE. Other stackings weren't checked, nor any hcp metal but Co. Cells half as long again moved 14 faults' energies by 1.2 mJ/m² (0.5%) on average, and at most by 9 (2.5%). A metal's expansion is an estimate, corrected by the finer mesh's stress and a guessed stiffness, and can differ by 0.05 Å from its relaxed structure's.", "fault_energy_mJ_per_m2": {"r2SCAN": 106, "PBEsol": 99.2, "RPBE": 82.6, "LDA": 106}, "agreement": "The methods agree on the sign. They span 23.4, or 24% of their mean size.", "at_the_fault_r2SCAN": {"energy_for_each_cell_of_the_plane_meV": 36.5, "area_of_that_cell_ang2": 5.54, "on_the_coarser_mesh_mJ_per_m2": 108, "expansion_along_the_normal_ang": 0.03, "before_relaxing_mJ_per_m2": 106, "layers_by_cubic_or_hexagonal_stacking": "ccccchhhhcccc", "nearest_inequivalent_atoms": [{"element": "Cu", "height_ang": -5.17, "stacking": "cubic", "neighbours_ang": "12 Cu at 2.528", "bader_charge_e": 0.0}, {"element": "Cu", "height_ang": -3.11, "stacking": "hexagonal", "neighbours_ang": "9 Cu at 2.529, 3 Cu at 2.534", "bader_charge_e": 0.0}, {"element": "Cu", "height_ang": -1.03, "stacking": "hexagonal", "neighbours_ang": "6 Cu at 2.528, 6 Cu at 2.533", "bader_charge_e": 0.0}]}, "perfect_crystal_r2SCAN": {"space_group": "Fm-3m (225)", "unstrained_cell_to_which_the_indices_refer": {"a_ang": 3.576, "b_ang": 3.576, "c_ang": 3.576, "alpha": 90.0, "beta": 90.0, "gamma": 90.0}, "bulk_modulus_at_fixed_shape_and_sites_GPa": 162, "atoms": [{"element": "Cu", "neighbours_ang": "12 Cu at 2.528", "bader_charge_e": 0.0}]}, "structure_r2SCAN": {"space_group": "P-3m1 (164)", "cell_ang": [[2.528, 0.0, 0.0], [1.264, 2.19, 0.0], [0.0, 0.0, 26.859]], "atoms_ang": ["Cu 0.000 0.000 -0.010", "Cu 2.528 1.460 2.054", "Cu 1.264 0.730 4.119", "Cu 0.000 0.000 6.183", "Cu 2.528 1.460 8.246", "Cu 1.264 0.730 10.313", "Cu 2.528 1.460 12.385", "Cu 1.264 0.730 14.454", "Cu 2.528 1.460 16.526", "Cu 1.264 0.730 18.593", "Cu 0.000 0.000 20.656", "Cu 2.528 1.460 22.720", "Cu 1.264 0.730 24.785"]}, "run_times": ["r²SCAN relaxation of the perfect crystal, in the DFT code (1 atoms): 12 s on 8 vCPUs (AMD EPYC).", "r²SCAN relaxation of a fault, with single points of it and of the perfect crystal, in the DFT code (13 atoms): 276 s on 16 vCPUs (AMD EPYC).", "PBEsol search for the perfect crystal's volume, in the DFT code (1 atoms): 4 s on 8 vCPUs (AMD EPYC).", "PBEsol single points on r²SCAN's structures, in the DFT code (13 atoms): 115 s on 16 vCPUs (AMD EPYC).", "RPBE search for the perfect crystal's volume, in the DFT code (1 atoms): 6 s on 8 vCPUs (AMD EPYC).", "RPBE single points on r²SCAN's structures, in the DFT code (13 atoms): 105 s on 16 vCPUs (AMD EPYC).", "LDA search for the perfect crystal's volume, in the DFT code (1 atoms): 4 s on 8 vCPUs (AMD EPYC).", "LDA single points on r²SCAN's structures, in the DFT code (13 atoms): 95 s on 16 vCPUs (AMD EPYC)."]}